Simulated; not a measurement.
{"formula": "RhPt3Si4", "space_group": "Pm", "property": "relaxed structure and formation energy", "method": {"name": "r²SCAN", "program": "our DFT code", "known_error": "On alloys and other crystals with few anions or none in our tests, it missed measured formation enthalpies by 0.05 eV per atom and volumes by 1.5% on average. Its competing phases and elements may have used any of our builds. Put on one zero, their energies agreed within 0.13 meV per atom in nine of ten, but about one magnetic run in fifty ended in another state."}, "notes": ["A learned potential took the relaxation's first steps, and DFT finished it. No distortion of lower symmetry was looked for, except any that an order of spins or orbitals brings, so the crystal may be unstable against one.", "The values with spin–orbit coupling rest on a further run, with no atom moved. All the others leave it out. In our tests on six compounds, our DFT code and VASP differed by 0.01 eV per atom on average in the coupling's effect on the formation energy.", "The hull is built from a list of measured and predicted phases of these elements, in the same method. Most of those were relaxed by a learned potential and then loosely by DFT, which in a few left the potential's cell as it was.", "In our tests the cohesive energies of 22 transition metals missed by 0.4 eV per atom on average, and a compound carries its elements' errors in proportion.", "The states at the Fermi level are averaged over about 0.1 eV.", "A label such as Pt1 counts that element's sites, in the structure's order.", "The formation energy is relative to fcc Rh, fcc Pt and diamond Si.", "Our list of phases has no other structure of this formula, so none was compared."], "structure": {"cell": {"a": 5.514, "b": 3.553, "c": 6, "beta": 90.31}, "sites": [["Rh", "1a", 0, 0, 0], ["Pt", "1a", 0.4992, 0, 0.1079], ["Pt", "1b", 0.493, 0.5, 0.499], ["Pt", "1b", 0.9945, 0.5, 0.6117], ["Si", "1a", 0.3144, 0, 0.7271], ["Si", "1a", 0.826, 0, 0.3779], ["Si", "1b", 0.1707, 0.5, 0.219], ["Si", "1b", 0.6844, 0.5, 0.8892]], "relaxed_in": "r²SCAN", "before_relaxation": {"source": "a guess, made by putting other elements into another crystal's structure, and relaxing or resizing it with learned potentials", "space_group": "Pm", "cell": {"a": 5.529, "b": 3.553, "c": 6.036, "beta": 90.31}, "sites": [["Rh", "1a", 0, 0, 0], ["Pt", "1a", 0.4999, 0, 0.1056], ["Pt", "1b", 0.4947, 0.5, 0.5001], ["Pt", "1b", 0.9966, 0.5, 0.6075], ["Si", "1a", 0.3134, 0, 0.728], ["Si", "1a", 0.8269, 0, 0.3741], ["Si", "1b", 0.1716, 0.5, 0.2193], ["Si", "1b", 0.6893, 0.5, 0.8864]]}}, "values": {"formation_energy_eV_per_atom": -0.772, "energy_above_hull_meV_per_atom": 0, "cohesive_energy_eV_per_atom": 5.92, "band_gap_eV": 0.0, "states_at_fermi_level_per_eV_per_atom": 0.22, "unenhanced_sommerfeld_coefficient_mJ_per_K2_per_mol_of_atoms": 0.52, "density_g_per_cm3": 11.31, "volume_Å3_per_atom": 14.69, "magnetic_order": "none", "formation_energy_with_spin_orbit_eV_per_atom": -0.754, "band_gap_with_spin_orbit_eV": 0.0, "states_at_fermi_level_with_spin_orbit_per_eV_per_atom": 0.23, "dimensions_of_bonding": 3, "is_polar": true, "nearest_neighbours_Å": {"Pt–Si": 2.39, "Rh–Si": 2.39}, "neighbours": {"Rh": "6 Si at 2.39 to 2.57 Å and 4 Pt (1 at 2.82, 1 at 2.84 and 2 at 2.93 Å)", "Pt1 and Pt3": "6 Si at 2.39 to 2.63 Å, 2 Rh at 2.82 to 2.93 Å and 2 Pt at 2.83 to 2.94 Å", "Pt2": "6 Si at 2.44 to 2.66 Å and 4 Pt (1 at 2.83, 1 at 2.84 and 2 at 2.94 Å)", "Si1 and Si2": "1 Rh at 2.39 to 2.47 Å, 5 Pt at 2.42 to 2.66 Å and 2 Si at 2.77 to 2.87 Å", "Si3": "2 Rh at 2.40 Å, 4 Pt (1 at 2.44, 1 at 2.55 and 2 at 2.63 Å) and 2 Si at 2.77 Å", "Si4": "4 Pt (1 at 2.39, 2 at 2.44 and 1 at 2.56 Å), 2 Rh at 2.57 Å and 2 Si at 2.87 Å"}, "shortest_distances_of_other_pairs_Å": {"Rh–Rh": 3.55}, "lowest_mixture_of_other_formulas": [{"formula": "PtSi", "space_group": "Pnma", "share_of_atoms": 0.5, "formation_energy_eV_per_atom": -0.69, "structure_is_from": "the Materials Project"}, {"formula": "RhPtSi2", "space_group": "P2_1/m", "share_of_atoms": 0.5, "formation_energy_eV_per_atom": -0.831, "structure_is_from": "our own calculations"}], "energy_above_that_mixture_meV_per_atom": -12}, "notes_on_the_results": {"notes": ["The relaxed crystal is itself among the listed phases, one built by analogy with a form of RhPt₃Ge₄.", "No lower state came from starting with parallel or opposed spins."]}, "run_times": {"relaxation_and_ground_state": ["The learned potential PET-MAD, first guess at the structure, which DFT may not use (8 atoms): 9 s on 4 vCPUs (Intel Xeon).", "Our DFT code, r²SCAN single point, 7 runs (8 atoms): from 11 s (280 k-points, light settings) to 27 s (280 k-points, spin-polarised, light settings) on 4 vCPUs (AMD EPYC), summing to 2.1 min.", "Our DFT code, r²SCAN single point, 6 runs: from 12 s (8 atoms, 720 k-points) to 17 s (16 atoms, 144 k-points, spin-polarised, light settings) on 16 vCPUs (AMD EPYC), summing to 88 s.", "Our DFT code, r²SCAN relaxation, 2 runs (8 atoms, 6 steps): 14 s (320 k-points) and 14 s (720 k-points) on 16 vCPUs (AMD EPYC).", "Our DFT code, r²SCAN single point with band energies (8 atoms, 400 k-points, bands at 497 k-points): 14 s on 16 vCPUs (AMD EPYC).", "Our DFT code, r²SCAN single point with density of states (8 atoms, 180 k-points, 1,440-point k-mesh for the density of states): 10 s on 16 vCPUs (AMD EPYC).", "Our DFT code, r²SCAN+SOC single point with density of states (8 atoms, 180 k-points, 1,440-point k-mesh for the density of states): 37 s on 16 vCPUs (AMD EPYC).", "Together these used 56 vCPU-minutes."]}}